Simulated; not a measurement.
{"formula": "LaTiO2N", "space_group": "P1", "property": "orbital make-up of the electronic states", "method": {"name": "r²SCAN, with Löwdin's projections of the states", "program": "our DFT code", "known_error": "In our tests on 61 crystals, our DFT code and VASP agreed within 0.05 eV on a centre and 1 point on a share nine times in ten, but another choice of orbitals often changes a share by 10 to 60% of itself, and typically moves a centre by 0.1 eV, or by 0.3 for an early metal's d and 0.7 for a metal's p."}, "notes": ["Our DFT code projects the states on free atoms' orbitals, made orthogonal by Löwdin's method, and our own script averages over energy, so counts and shares are approximate.", "A shell's centre is the mean energy of the middle 80% of its filled states, over all its element's atoms, and its marks are the means around their 10% and 90% points. Its count includes its share of the bonds, so a formally empty shell has one too.", "What a shell has below the lowest energy that is counted, as in the 2s bands of N, O and F, is left out, so its count can be short.", "Energies are from the valence-band top, and states are counted down to −12 eV. A shell may have gaps between its marks, so its centre is a mean and needn't be a level. Weight in a distant band can pull a mark far out, and the centre too.", "The shares of the highest filled and the lowest empty state are means over any states that are degenerate with them. Those within 0.3 eV can differ, since a flatter band nearby can outweigh that state.", "The rest of the states lies in shells that aren't named, such as most elements' outer s, or in no orbital, as between the atoms. Most metals' empty p shells aren't projected on, so their neighbours' counts and shares take in part of that weight.", "The d shell of La is wide enough to take in part of the neighbours' states, so its weight in the filled states can be too high.", "The f shell of La is empty in the free atom, so its count is mixed in from other states, and its weight in the filled states depends much on the projection."], "caution": "The crystal's structure or ground state is in some doubt; see the notes after the results.", "values": {"filled_shells": {"La 5d": {"electrons_per_atom": 1.2, "centre_eV": -3.8, "lower_mark_eV": -5.5, "upper_mark_eV": -1.5}, "La 4f": {"electrons_per_atom": 0.2, "centre_eV": -2.68, "lower_mark_eV": -4.8, "upper_mark_eV": -1.0}, "Ti 3d": {"electrons_per_atom": 2.0, "centre_eV": -4.09, "lower_mark_eV": -5.8, "upper_mark_eV": -1.7}, "O 2p": {"electrons_per_atom": 4.9, "centre_eV": -4.17, "lower_mark_eV": -5.7, "upper_mark_eV": -2.4}, "N 2p": {"electrons_per_atom": 4.0, "centre_eV": -2.34, "lower_mark_eV": -4.2, "upper_mark_eV": -0.9}}, "shares_within_0.3_eV_of_the_valence_band_top_percent": {"N 2p": 74, "Ti 3d": 11, "La 5d": 6, "La 4f": 3, "O 2p": 3, "the rest": 3}, "shares_within_0.3_eV_of_the_conduction_band_bottom_percent": {"Ti 3d": 89, "O 2p": 5, "La 5d": 3, "La 4f": 2, "the rest": 1}, "shares_of_the_highest_filled_state_percent": {"N 2p": 78, "Ti 3d": 10, "La 5d": 5, "La 4f": 3, "O 2p": 2, "the rest": 2}, "shares_of_the_lowest_empty_state_percent": {"Ti 3d": 92, "O 2p": 2, "La 5d": 2, "La 4f": 2, "the rest": 1}}, "structure": {"cell": {"a": 5.604, "b": 5.589, "c": 7.862, "alpha": 90.12, "beta": 89.87, "gamma": 91.03}, "sites": [["La", "1a", 0, 0, 0], ["La", "1a", -0.0042, 0.9979, 0.531], ["La", "1a", 0.5045, 0.4951, 0.5276], ["La", "1a", 0.502, 0.4914, 0.0021], ["Ti", "1a", 0.009, 0.5025, 0.763], ["Ti", "1a", 0.491, 0.9845, 0.7668], ["Ti", "1a", 0.5001, 0.9928, 0.2616], ["Ti", "1a", 1.0047, 0.4967, 0.2732], ["O", "1a", 0.2376, 0.753, 0.204], ["O", "1a", 0.2613, 0.2502, 0.24], ["O", "1a", 0.4402, -0.0466, 0.4983], ["O", "1a", 0.5557, 0.0331, 0.0129], ["O", "1a", 0.7338, 0.2478, 0.7105], ["O", "1a", 0.7281, 0.7285, 0.2614], ["O", "1a", 0.7543, 0.2242, 0.3037], ["O", "1a", 0.933, 0.4434, 0.0089], ["N", "1a", 0.2373, 0.2304, 0.7658], ["N", "1a", 0.2558, 0.7347, 0.8066], ["N", "1a", 0.7529, 0.752, 0.7475], ["N", "1a", 1.0477, 0.5256, 0.5004]], "relaxed_in": "r²SCAN", "starting_structure": "a calculated one from the Materials Project"}, "ground_state": {"method": "r²SCAN", "program": "our DFT code", "energy_above_hull_meV_per_atom": 28, "magnetic_order": "none"}, "notes_on_the_results": {"notes": ["The remaining notes are on the crystal's structure and ground state.", "The crystal's relaxation moved far from the starting structure.", "The crystal lies 28 meV per atom above another structure of this formula, one from the Materials Project in space group I2_12_12_1.", "At its size, the gap in r²SCAN is typically 20 to 40% too narrow, by our tests, and can be under half the real one."]}, "run_times": {"this_property": ["Our DFT code, r²SCAN single point with density of states (20 atoms, 120 k-points, 700-point k-mesh for the density of states): 3.3 min on 16 vCPUs (Intel Xeon)."]}}